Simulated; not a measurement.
{"formula": "ZnIn2SnO6", "space_group": "R3", "property": "large polarons", "method": {"name": "r²SCAN, by Fröhlich's model and Feynman's solution of it, from the band masses, the Born charges and the vibrations at Γ", "program": "dft", "known_error": "In our tests on six simple semiconductors and halides, the electrons' coupling lay within 20% of the value that follows from measurements in five (listed by Devreese, arXiv:cond-mat/0004497) and was half of it in CuCl (whose measured phonon we took from memory), and holes, edges of d or f bands and compounds of Pb, Bi or Po weren't tested."}, "notes": ["Spin–orbit coupling is left out. Where an edge is made of the levels of In or Sn, other than s levels, it can change that carrier's mass severalfold, and the other values change with the mass.", "Masses are in electron masses, at the polar phonons' energy from each band edge, and α is the Fröhlich coupling. The model leaves out short-range forces, which can trap a carrier whatever its α.", "Here k is in the reciprocal vectors of the cell that is given.", "The remaining notes are on the crystal's structure and ground state.", "The gap of an oxide of Zn, Cd, In or tetravalent Sn in r²SCAN is often half the real one."], "values": {"electron_frohlich_coupling": 1.03, "electron_polaron_binding_meV": 67, "electron_polaron_mass_m_e": 0.26, "hole_frohlich_coupling": 4.3, "hole_polaron_binding_meV": 295, "hole_polaron_mass_m_e": 12, "mean_longitudinal_polar_phonon_meV": 64}, "structure": {"cell": {"a": 5.398, "c": 14.326}, "sites": [["Zn", "3a", 0, 0, 0], ["In", "3a", 0, 0, 0.2199], ["In", "3a", 0, 0, 0.7235], ["Sn", "3a", 0, 0, 0.5121], ["O", "9b", 0.012, 0.7118, 0.6112], ["O", "9b", 0.0198, 0.3137, 0.1135]], "relaxed_in": "r²SCAN", "starting_structure": "a calculated one from the Alexandria database"}, "ground_state": {"method": "r²SCAN", "program": "dft", "energy_above_hull_meV_per_atom": 40, "magnetic_order": "none"}, "notes_on_the_results": {"notes": ["ε∞ is 4.37 and ε₀ is 13.3, and 1/ε∞ − 1/ε₀, as a mean over directions, is 0.153. The longitudinal polar modes that screen most lie between 43 and 80 meV.", "Electrons, at Γ: the conductivity mass is 0.21, and α uses ⟨√m⟩² = 0.21. Summed over the polar modes, α is 1.03, and with a mean phonon of 64 meV the length √(ħ/2mω) is 16.9 Å. The polaron is bound by 67.2 meV, and its mass is 0.26.", "Holes, at a point near k = (0, 0, 0.65): the conductivity mass is 4.1, and α uses ⟨√m⟩² = 3.6. Summed over the polar modes, α is 4.30, and with a mean phonon of 64 meV the length √(ħ/2mω) is 4.0 Å. The polaron is bound by 295 meV, and its mass is 12. So heavy a carrier, with so short a length, may really be a small polaron, which this model doesn't describe. Many carriers would lie further from the edge than the band was followed, so the conductivity mass and the polaron's mass are rough. The band is no ellipsoid, and by a rough estimate its warping could change the polaron's mass by a tenth to a fifth. Another valley at the zone-boundary point k = (0, 0.5, 1), 0.08 eV further from the gap, is left out.", "Each band within 0.12 eV of an edge is calculated out to 0.4 Å⁻¹ from it, and interpolated smoothly between the calculated directions. The conductivity mass is from the carriers' mean squared speed in those bands, by Boltzmann's weights. Their kT is set to two fifths of the phonons' energy, so that a parabolic band's current would be carried at that energy.", "For the coupling and the range of masses, a band is taken as a parabola in each direction, which understates α and the polaron's mass where it flattens further out. Where it doesn't reach the phonons' energy, the parabola is fitted where it comes nearest to that, and is rough. In the coupling, a split-off band counts by its Boltzmann factor at 300 K, or is left out if it's over 0.04 eV away and flat in some direction. A polaron's mass is the conductivity mass times the factor that Feynman's whole solution gives for the ellipsoid that best fits its band."]}, "run_times": {"this_property": ["r²SCAN DFPT Γ-point phonons, permittivity and Born charges with their ground state (10 atoms, 5×5×5 k-mesh, further k-points of its own for the field's response): 35 s on 16 vCPUs (AMD EPYC).", "r²SCAN single point with band energies, 6 runs (10 atoms, 98 k-points): from 8 s (bands at 9 k-points) to 25 s (bands at 134 k-points) on 4 vCPUs (AMD EPYC), summing to 76 s.", "Together these used 14 vCPU-minutes."]}}